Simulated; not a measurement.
{"formula": "Ag2AuZn2", "space_group": "Immm", "property": "Mössbauer parameters", "of": {"nucleus": "197Au"}, "method": {"name": "r²SCAN", "program": "dft", "known_error": "Those of linear gold(I) were 11 to 38% too small, and those of square-planar gold(III) up to 1.9 mm/s off, most of all where the measured one is near zero."}, "notes": ["Spin–orbit coupling is left out, which can move the gradients at and beside Au. In our tests it moved some heavy elements' by next to nothing, and Bi's in Bi₂Se₃ by over half."], "values": {"sites": {"Au": {"isomer_shift_mm_per_s": null, "quadrupole_splitting_mm_per_s": -0.82, "Vzz_1e21_V_per_m2": -7.73, "asymmetry": 0.03, "Vzz_axis": "along a"}}}, "structure": {"cell": {"a": 4.007, "b": 5.827, "c": 7.12}, "sites": [["Ag", "4i", 0, 0, 0.3001], ["Au", "2b", 0, 0.5, 0.5], ["Zn", "4g", 0, 0.2859, 0]], "relaxed_in": "r²SCAN", "starting_structure": "a calculated one from the Alexandria database"}, "ground_state": {"method": "r²SCAN", "program": "dft", "energy_above_hull_meV_per_atom": 80, "magnetic_order": "none"}, "notes_on_the_results": {"notes": ["The parameters are for atoms at rest. Velocities are for the γ ray of 77.3 keV. The splitting has the sign of eQVzz, for the ground level's tabulated quadrupole moment Q of +547 mb (Stone, IAEA, INDC(NDS)-0833, 2021).", "At Au the isomer shift comes out as +2.32 mm/s.", "By Löwdin's projections in the DFT code, Au's d orbitals hold 9.79 electrons, and dxy + dx²−y² − (dxz + dyz)/2 − dz² is +0.04, with z along the axis of Vzz. These counts move charge from anions to cations, so they compare only between sites with like neighbours, and to about 0.03 electron. A positive imbalance makes Vzz more positive, but uneven p orbitals, which aren't counted, often outweigh it.", "The isomer shift is against a source in Pt, from the density at the nucleus by a straight line that is fitted to the measured shifts of 12 sites. It misses those by nearly a fifth of their range, so the shift isn't given as a value.", "The remaining notes are on the crystal's structure and ground state.", "Another structure of this formula, one from Alexandria in space group C2/m, lies 47 meV per atom below the crystal."]}, "run_times": {"this_property": ["r²SCAN single point with electric field gradients (5 atoms, 4,800 k-points): 38 s on 4 vCPUs (Intel Xeon).", "r²SCAN single point with electric field gradients on a coarser k-mesh as a check (5 atoms, 2,304 k-points): 39 s on 4 vCPUs (Intel Xeon).", "r²SCAN single point (5 atoms, 1,215 k-points): 34 s on 4 vCPUs (Intel Xeon).", "Together these used 7.4 vCPU-minutes."]}}